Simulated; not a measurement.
{"compound": "Ti(C8H16O2S)2", "formula": "C16H32O4S2Ti", "g_per_mol": 400.4, "ligands_with_charges_guessed_from_their_bond_lengths": {"C8H16O2S": "CC(C)([O-])CSCC(C)(C)[O-], bound by 2 O"}, "crystal": "The start is a measured structure (Carpentier and Lehmann, 2005, doi:10.1021/om050560c; COD 4061701). As it's used here, it's in C2/c and is made of molecules, with 2 C16H32O4S2Ti in a primitive cell.", "method": "Plane-wave PAW DFT in VASP 6.6.1, at 520 eV, without spin–orbit coupling. rev-vdW-DF2 relaxed the crystal, with its cell and in its starting symmetry unless a mode at Γ proved clearly unstable, and the free molecule. r²SCAN-D4, r²SCAN+rVV10 and, in all but the dearest crystals, PBE0-D4 are single points on those structures. The compound is taken to stay this crystal and to evaporate whole: melting, other crystal forms, the loss of a ligand and decomposition weren't calculated, so a value doesn't show that it can be sublimed. Each molecule is in a cube that keeps it over 9 Å from its images, with a dipole correction. The crystal's k-mesh is 2×2×2 for its energies, in a primitive cell of 9.5×10.7×10.7 Å, and repeats over at least 10.5 Å for its relaxation. PBE0's exact exchange is cut off at 7 Å in both phases. No larger or smaller molecule was tried in the vapour. Its vibrations weren't calculated, so it has no vapour pressure, and the crystal's stability is untested.", "known_errors": ["In a check against measurements, rev-vdW-DF2 met our marks for enthalpies and temperatures, but missed our mark for changes between like compounds. They're mostly halides, carbonyls, cyclopentadienyls and β-diketonates, with no amide or alkoxide. Some vibrations, single points and gases' shapes were redone after its first scores.", "On 69 measured crystals the enthalpy's mean error was 13% in rev-vdW-DF2, 13% in r²SCAN-D4, 19% in r²SCAN+rVV10 and 11% in PBE0-D4, with biases of +8%, +3%, +17% and +3%. Part of that is the measurements', as two of one compound differ by 13% on average, in the 39 that have several. In rev-vdW-DF2 the change between 92 like pairs was off by 14 kJ/mol (81% of its mean size), with the right sign in 40 of the 53 changes of 10 kJ/mol or more.", "On 29, the kelvins at which a measured pressure is reached were off by 8%, 12%, 8% and 12%, in that order of methods, and the pressures by a mean 1.0, 1.6, 1.0 and 1.7 powers of ten. For the 16 metal-organics, hypothetical packings included, log10 of the calculated pressure over the measured one averaged +1.2, +1.9, +0.1 and +2.4, and 9 M(acac)3's entropies of sublimation were 12 to 20% too high, which r²SCAN+rVV10's high enthalpies offset.", "Hypothetical packings were off by 24% in 25 enthalpies and 15% in 6 temperatures, in rev-vdW-DF2. The worst temperature, ZrBr4's, was off by -44%.", "A second DFT program, our DFT code, repeated 44 early crystals' static energies on the same structures. It differed by a mean 1.5% in r²SCAN+rVV10, but was always lower in rev-vdW-DF2: by 4 to 7% for compounds with carbon, and by up to 18% for halides.", "In small crystals, 680 eV (six tested) or finer grids (five) moved the static energies by 0.6% at most. Another 3 Å on the least vacuum and the mesh's least repeat (eleven) moved them by up to 0.3%, or 2% in SbI3. A larger cell for the vibrations moved six crystals' entropies by up to 1.6%, and their lowest optical modes by up to 7%, but in 39 whose first cell had forces of over 0.04 eV/Å it moved the entropy by up to 6%, and in 17 of those a low mode by 10 to 58%. ", "For a random 30 early molecules of over 35 atoms, a longer search of the gas's shapes, from another seed, gained at most 0.6 kJ/mol (0.3% of the static energy). "], "spin": {"net_unpaired_electrons": "0", "about": "No other spin of the crystal's own molecule was calculated."}, "sublimation": [{"change": "Ti(C8H16O2S)2, crystal → Ti(C8H16O2S)2, gas", "static_energy_kJ_per_mol": {"rev-vdW-DF2": 135.5, "r²SCAN-D4": 120.8, "r²SCAN+rVV10": 138.1, "PBE0-D4": 118.3, "range": "19.8 kJ/mol, 15% of their mean size"}, "enthalpy_at_298_K_kJ_per_mol_guessed_as_2RT_less": {"rev-vdW-DF2": 130.5, "r²SCAN-D4": 115.8, "r²SCAN+rVV10": 133.2, "PBE0-D4": 113.4, "range": "19.8 kJ/mol, 16% of their mean size"}}], "parts_of_the_first_static_energy_kJ_per_mol": {"parting_the_rigid_molecules_in_rev-vdW-DF2": 138.5, "their_relaxing_in_the_gas_in_rev-vdW-DF2": -3.1, "the_D4_term_of_r²SCAN-D4": 82.5, "the_D4_term_of_PBE0-D4": 131.1}, "in_rev-vdW-DF2": {"mean_bonds_Å": {"measured": {"Ti–O": 1.796}, "relaxed_crystal": {"Ti–O": 1.823}, "gas": {"Ti–O": 1.825}}, "crystal": {"density_g_per_cm3": 1.314, "short_contacts_between_molecules_Å": {"H···H": 2.13, "S···H": 2.85, "C···H": 2.8, "Ti···C": 4.12}, "space_group": "C2/c", "hall_symbol": "-C 2yc", "cell_Å_and_degrees": [17.801, 12.008, 9.516, 90.0, 95.786, 90.0], "fractional_sites": "Ti 0.0000 0.1987 0.2500; S 0.1691 0.3127 0.1687; O 0.0484 0.2844 0.3882; O 0.0628 0.1048 0.1661; C 0.0939 0.4724 0.3846; C 0.1283 0.3438 0.5910; C 0.6375 0.4833 0.0391; C 0.0793 0.1559 0.9240; C 0.1806 0.3079 0.3615; C 0.6866 0.6688 0.1203; C 0.1119 0.3524 0.4301; C 0.6151 0.6046 0.0622; H 0.0766 0.4749 0.2703; H 0.1435 0.5267 0.4087; H 0.0476 0.5056 0.4406; H 0.1453 0.2586 0.6228; H 0.0769 0.3647 0.6407; H 0.1732 0.4024 0.6305; H 0.6614 0.4466 0.1401; H 0.6796 0.4785 0.9617; H 0.5876 0.4344 0.9986; H 0.0296 0.1069 0.8825; H 0.1202 0.1554 0.8444; H 0.0614 0.2422 0.9410; H 0.1903 0.2205 0.3928; H 0.2309 0.3568 0.3999; H 0.7269 0.6691 0.0397; H 0.7136 0.6260 0.2147"}, "gas": {"Ti(C8H16O2S)2": {"search": "The learned potential OrbMol-v2 relaxed 16 shaken starts, with any groups turned, and no other isomer tried. DFT relaxed the shape that it has in the crystal's start, and the potential's lowest. They ended within 0.3 kJ/mol.", "ligand_atoms_at_bonding_distance": "Ti has 4 O", "dipole_D": 0.08, "structure_Å": "Ti 0.158 -0.295 0.333; S -2.683 1.345 1.131; S 2.053 -0.168 -2.458; O -1.242 -0.659 -0.774; O -0.293 -0.353 2.105; O 0.874 1.345 -0.001; O 1.369 -1.656 0.161; C -2.667 0.788 -2.046; C -3.194 -1.657 -1.714; C -0.747 -0.279 4.445; C -0.144 1.812 3.170; C 2.363 3.209 -0.036; C 0.775 2.748 -1.942; C 2.794 -3.545 -0.131; C 0.850 -3.130 -1.684; C -3.358 -0.093 0.231; C -2.370 0.664 2.791; C 2.754 1.222 -1.503; C 2.878 -1.614 -1.720; C -2.600 -0.396 -1.077; C -0.872 0.466 3.111; C 1.675 2.123 -0.872; C 1.950 -2.480 -0.840; H -2.224 1.684 -1.586; H -3.710 1.010 -2.325; H -2.100 0.551 -2.959; H -3.096 -2.512 -1.028; H -2.651 -1.894 -2.642; H -4.258 -1.516 -1.958; H -1.222 -1.269 4.371; H -1.223 0.286 5.261; H 0.316 -0.423 4.691; H 0.927 1.646 3.361; H -0.553 2.440 3.978; H -0.241 2.346 2.213; H 2.969 2.750 0.760; H 1.603 3.852 0.434; H 3.015 3.839 -0.662; H 0.273 1.962 -2.525; H 1.359 3.381 -2.628; H 0.003 3.367 -1.460; H 3.542 -3.066 0.517; H 2.146 -4.176 0.495; H 3.312 -4.189 -0.859; H 0.178 -3.710 -1.033; H 1.285 -3.808 -2.435; H 0.250 -2.363 -2.195; H -3.286 -0.969 0.894; H -4.421 0.092 0.007; H -2.817 1.354 3.525; H -2.896 -0.299 2.869; H 3.377 0.798 -0.702; H 3.396 1.823 -2.167; H 3.283 -2.225 -2.543; H 3.727 -1.253 -1.119"}}}, "run_times": ["r²SCAN single point on a molecule, to choose its spin, in VASP (55 atoms): 79 s on 16 vCPUs (AMD EPYC).", "rev-vdW-DF2 relaxation of a crystal and its cell in VASP (110 atoms): 549 s on 16 vCPUs (AMD EPYC).", "single points on a crystal, up to r²SCAN+rVV10, in VASP (110 atoms): 517 s on 16 vCPUs (AMD EPYC).", "single points on a crystal, up to PBE0, in VASP (110 atoms): 6,663 s on 16 vCPUs (AMD EPYC).", "rev-vdW-DF2 single point on a molecule in its crystal's shape, in VASP (55 atoms): 299 s on 16 vCPUs (AMD EPYC).", "a search of a molecule's shapes, with the learned potential OrbMol-v2 (55 atoms): 81 s on 8 vCPUs (Intel Xeon).", "rev-vdW-DF2 relaxation of a molecule in VASP, 2 runs (55 atoms): 682 to 1,208 s each on 16 vCPUs (AMD EPYC).", "single points on a molecule, up to r²SCAN+rVV10, in VASP (55 atoms): 564 s on 16 vCPUs (AMD EPYC).", "single points on a molecule, up to PBE0, in VASP (55 atoms): 536 s on 16 vCPUs (AMD EPYC)."]}